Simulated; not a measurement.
{"formula": "RhAs3", "space_group": "Im-3", "property": "the elastic constants, and the bulk, shear and Young's moduli", "method": {"name": "small strains, starting from the crystal as relaxed in revTPSS", "program": "VASP 6.6.1", "run_in": "revTPSS", "as_run": ["VASP strained the relaxed crystal, in revTPSS."], "in_general": "The cell is strained slightly along each independent direction, its atoms are relaxed, and the elastic constants are read from the stresses, in the ground state's own method and magnetic order. The moduli are Hill's means for a dense polycrystal at 0 K. They say how a perfect crystal gives at first, and nothing of when it yields or breaks. Our DFT code, VASP or ABINIT gives the forces and stresses, and our own scripts fit the constants to them. Outside our DFT code they also relax the atoms, and they correct VASP's stress for its cutoff."}, "notes": ["VASP strained the relaxed crystal, in revTPSS."], "structure": {"cell": {"a": 8.472}, "sites": [["Rh", "8c", 0.25, 0.25, 0.25], ["As", "24g", 0, 0.1466, 0.3488]], "relaxed_in": "revTPSS", "starting_structure": "a measured one from the Crystallography Open Database"}, "values": {"bulk_modulus_in_GPa": 126, "shear_modulus_in_GPa": 77, "Young's_modulus_in_GPa": 192}, "notes_on_the_results": {"notes": ["Elastic constants in GPa (atoms relaxed under strains of about 2%): C₁₁ = 238, C₁₂ = 69.6, C₄₄ = 72.6.", "A polycrystal, by Hill's mean: bulk modulus 126 GPa, shear modulus 77.0 GPa, Young's modulus 192 GPa, Poisson's ratio 0.25."]}, "run_times": {"this_calculation": ["The learned potential PET-OMat, finite-difference Hessian to precondition DFT's relaxation, 2 runs (16 atoms): 13 to 14 s each on 4 vCPUs (AMD EPYC).", "VASP, revTPSS relaxation in a fixed cell for the elastic constants, 2 runs (16 atoms, 8×8×8 k-mesh): 34 min (4 steps) and 42 min (3 steps) on 32 vCPUs.", "Together these used 40 vCPU-hours."]}}